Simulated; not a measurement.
{"formula": "Mg5Se4S", "space_group": "Immm", "property": "point defect", "of": {"defect": "Br on Se's site", "site": ["Se", "4j", 0.5, 0, 0.302]}, "method": {"name": "HSE06 supercell at one k-point, with the atoms held where r²SCAN left them after a search in PBEsol, and corrected for its size", "program": "VASP 6.6.1, with our DFT code for the band gap and the permittivities, and pydefect 0.10.1 for the correction"}, "notes": ["Charges from +1 to −1 were calculated, in a supercell of 60 atoms whose images lie 11.5 Å apart. There, at one mean-value k-point, away from Γ, VASP relaxed eleven defect structures with PBEsol, and then, with r²SCAN, the best at each charge that the defect held. A relaxation stops, often at its first step in the second functional, once it is predicted to gain under 4 meV more in the first or 8 meV in the second, and that gain is counted. One that runs out of steps may have up to 50 meV left. The size correction (after Kumagai and Oba) uses a static permittivity of 16.7 to 18.6 by axis. Of two sites it is on the one that is lowest at a charge of +1, by 0.08 eV in PBEsol. Its other charges were started only there, and on another site its levels may differ.", "Only the nearest neighbours are listed, so longer bonds may be left out.", "The remaining notes are on the crystal's structure and ground state.", "The gap in r²SCAN is typically 20 to 30% too narrow, by our tests."], "caution": "Some of these results are doubtful; see the notes after them.", "values": {"host_band_gap_eV": 2.69, "stable_charges": [1, 0], "transition_levels": [{"charges": "+1/0", "above_valence_band_eV": 2.68, "below_conduction_band_eV": 0.01, "kind": "shallow donor"}]}, "structure": {"cell": {"a": 3.83, "b": 5.422, "c": 19.167}, "sites": [["Mg", "2a", 0, 0, 0], ["Mg", "4i", 0, 0, 0.2016], ["Mg", "4i", 0, 0, 0.4055], ["Se", "4j", 0.5, 0, 0.0991], ["Se", "4j", 0.5, 0, 0.302], ["S", "2d", 0.5, 0, 0.5]], "relaxed_in": "r²SCAN", "starting_structure": "a calculated one from the Alexandria database"}, "ground_state": {"method": "r²SCAN", "program": "our DFT code", "energy_above_hull_meV_per_atom": 17, "magnetic_order": "none"}, "notes_on_the_results": {"notes": ["VASP then ran HSE06 on two of the defect's structures and on the perfect cell, with the atoms held. Those are the states that were stable in r²SCAN or might become so, and the hybrid hasn't tested any other charge. The valence-band top is the perfect cell's highest level, moved by r²SCAN's step from its k-point to the true top, and the gap of 2.7 eV is HSE06's by our DFT code.", "As the Fermi level rises through the gap, the defect's charge goes from +1 to 0. (+1/0) is shallow: no deeper state of its electron was found, and a hydrogen-like model with a calculated band mass of 0.32 free-electron masses binds it by roughly 0.014 eV. No negative state was found to be stable in the gap.", "Counting from the valence-band top, the study from r²SCAN's energies, in the same gap, has (+1/0) shallow, about 0.014 eV from the conduction-band bottom by a hydrogen-like model.", "At a charge of +1, it has 6 Mg at 2.86 to 2.93 Å, where Se had 6 Mg at 2.71 to 2.76 Å.", "In HSE06 some of the charge is in a band at a charge of 0, so that state is left out.", "At a charge of −1 the extra electrons spread widely from each of the search's usual starting structures that settled in PBEsol, whose conduction band lies too low. So four distorted starting structures were relaxed again at a k-point where that band lies 0.44 eV higher. None gave a settled structure with those electrons localised in the gap. A DX centre isn't ruled out.", "These further numbers aren't settled. A state at a charge of 0 isn't counted, since some of the charge is in a band. If it is counted, then by HSE06's own states, at +1 and 0, (+1/0) lies 0.41 eV inside the conduction band. The energy of so spread an electron depends on the cell. At its one k-point, the perfect crystal's lowest empty level lies 0.64 eV above the conduction-band bottom, and the electron gains up to 0.11 eV by exchange with itself.", "A shallow level's depth isn't the hybrid's own, since the model takes its mass and permittivity from the study in r²SCAN. HSE06 often makes so wide a gap too narrow, by a few tenths of an eV or, in the widest, by over 2 eV, so levels may lie further from one edge or both than is given, and one just inside the true gap may be missed."], "on_the_method": {"known_error": "Twenty donors' levels were 0.13 eV from measured ones on average, but the eight deeper than 0.1 eV were 0.3 off and the worst 1.2."}}, "run_times": {"this_property": ["Our DFT code, r²SCAN single point (10 atoms, 48 k-points): 8 s on 4 vCPUs (AMD EPYC).", "Our DFT code, HSE06 single point with band energies (10 atoms, 64 k-points, bands at 1 k-point): 61 s on 16 vCPUs (AMD EPYC).", "Our DFT code, r²SCAN single point with band energies (10 atoms, 144 k-points, bands at 4 k-points): 11 s on 4 vCPUs (AMD EPYC).", "Our DFT code, r²SCAN DFPT Γ-point phonons, permittivity and Born charges with their ground state (10 atoms, 80 k-points, further k-points of its own for the field's response): 34 s on 16 vCPUs (AMD EPYC).", "pydefect, finite-size charge corrections, 11 runs: 2 to 3 s each on 4 vCPUs, summing to 27 s.", "Its runs, timed or not, include those on the perfect crystal, and the semilocal search for the defect's structures."]}}